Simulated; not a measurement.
{"formula": "RbF", "space_group": "Fm-3m", "property": "effective masses", "method": {"name": "r²SCAN without spin–orbit coupling or phonons, as the bare bands' conductivity masses, averaged over each edge's carriers at 300 K", "program": "The DFT code and BoltzTraP2 26.3.1", "known_error": "We have no test on bands as narrow as its holes', whose masses depend strongly on the functional, and whose real carriers often hop as small polarons, while in our tests the electrons' masses of 12 semiconductors were 8% off HSE06's."}, "notes": ["The distance to the next band is the least at one k-point, among the states within 0.1 eV of the edge.", "The remaining notes are on the crystal's structure and ground state.", "The gap of a halide in r²SCAN is typically 25 to 35% too narrow, by our tests."], "values": {"electron_mass_mₑ": 0.49, "electron_density_of_states_mass_mₑ": 0.48, "effective_density_of_conduction_states_at_300_K_per_cm3": 8.4e+18, "conduction_bottom_at": "Γ", "distance_to_the_next_conduction_band_eV": 4.05, "hole_mass_mₑ": 3.7, "hole_density_of_states_mass_mₑ": 21, "effective_density_of_valence_states_at_300_K_per_cm3": 2.3e+21, "valence_top_at": "X", "distance_to_the_next_valence_band_eV": 0.0}, "structure": {"cell": {"a": 5.635}, "sites": [["Rb", "4a", 0, 0, 0], ["F", "4b", 0.5, 0.5, 0.5]], "relaxed_in": "r²SCAN", "starting_structure": "a measured one from the Crystallography Open Database"}, "ground_state": {"method": "r²SCAN", "program": "dft", "energy_above_hull_meV_per_atom": 0, "magnetic_order": "none"}, "run_times": {"this_property": ["r²SCAN single point with band energies, 5 runs (2 atoms, 6×6×6 k-mesh): from 4 s (bands at 56 k-points) to 6 s (bands at 320 k-points) on 4 vCPUs (AMD EPYC), summing to 25 s.", "BoltzTraP2, band interpolation and Boltzmann transport (2 atoms, 4 bands, 543 irreducible k-points): 12 s on 4 vCPUs (Intel Xeon).", "Together these used 2.5 vCPU-minutes."]}}